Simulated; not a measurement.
{"formula": "Ca2(SO4)2·H2O", "space_group": "C2", "property": "refractive index and optical absorption", "method": {"name": "r²SCAN by independent particles, moved to HSE06's gap, without excitons, local fields, phonons or spin–orbit coupling", "program": "dft", "known_error": "In our tests on 54 crystals with direct gaps over 1.2 eV, it missed the refractive index measured below the gap by 3% on average, while Abbe numbers were about a quarter too high, and absorption near the edge was often only half the measured."}, "notes": ["The onsets share the error of HSE06's gap. In our tests on 19 crystals other than halides to which it gave over 6 eV, HSE06 missed the measured gap, mostly an edge of absorption, by 0.65 eV on average, and was usually too narrow.", "The remaining notes are on the crystal's structure and ground state.", "The gap in r²SCAN is typically 20 to 30% too narrow, by our tests."], "caution": "The crystal's structure or ground state is in some doubt; see the notes after the results.", "values": {"refractive_index_at_long_wavelengths": 1.6, "electronic_permittivity": 2.55, "refractive_index_at_589_nm": 1.61, "refractive_index_at_589_nm_by_polarisation": {"along b": 1.6, "at 4° from c": 1.6, "nearly perpendicular to the bc plane": 1.62}, "birefringence_at_long_wavelengths": 0.021, "birefringence_at_589_nm": 0.022, "abbe_number": 81, "onset_of_direct_absorption_at_1_per_μm_eV": 8.57, "onset_above_band_gap_eV": 0.7, "onset_of_direct_absorption_at_10_per_μm_eV": 9.11, "direct_absorption_at_589_nm_per_μm": 0, "efficiency_of_an_ideal_solar_cell_0.5_μm_thick_by_direct_absorption_percent": 0.0}, "measured": ["Measured: refractive index 1.558 (bassanite, single crystal, at 589 nm, in the basal plane).", "Measured: refractive index 1.55 (bassanite, at 589 nm, in the basal plane).", "Measured: refractive index 1.55 (bassanite, at 589 nm, least principal value).", "Measured: refractive index 1.55 (bassanite, at 589 nm, middle principal value)."], "structure": {"cell": {"a": 17.414, "b": 6.92, "c": 12.015, "beta": 133.45}, "sites": [["Ca", "2a", 0, 0, 0], ["Ca", "2b", 0, 0.5064, 0.5], ["Ca", "4c", 0.1623, 0.1624, 0.4455], ["Ca", "4c", 0.1644, 0.7091, 0.9285], ["H", "4c", 0.0285, 0.4258, 0.085], ["H", "4c", 0.1753, 0.0158, 0.7008], ["H", "4c", 0.2363, 0.8765, 0.6838], ["S", "4c", 0.0795, 0.6703, 0.3047], ["S", "4c", 0.0862, 0.1908, 0.8098], ["S", "4c", 0.2472, 0.5054, 0.7465], ["O", "2a", 0, 0.3419, 0], ["O", "4c", 0.0128, 0.1099, 0.8198], ["O", "4c", 0.0089, 0.7161, 0.139], ["O", "4c", 0.0113, 0.6754, 0.3375], ["O", "4c", 0.0219, 0.2452, 0.6484], ["O", "4c", 0.128, 0.4794, 0.3361], ["O", "4c", 0.1475, 0.3554, 0.9151], ["O", "4c", 0.1924, -0.009, 0.6408], ["O", "4c", 0.1658, 0.0406, 0.8569], ["O", "4c", 0.1653, 0.8145, 0.4003], ["O", "4c", 0.1704, 0.3894, 0.6066], ["O", "4c", 0.1876, 0.1273, 0.2629], ["O", "4c", 0.179, 0.8811, 0.116], ["O", "4c", 0.1835, 0.6282, 0.7586]], "relaxed_in": "r²SCAN", "starting_structure": "a measured one from the Crystallography Open Database"}, "ground_state": {"method": "r²SCAN", "program": "dft", "energy_above_hull_meV_per_atom": 9, "magnetic_order": "none"}, "notes_on_the_results": {"notes": ["Every transition is moved up by 1.19 eV, which makes the least direct gap 7.87 eV, as in HSE06. That is also its band gap.", "The transition across r²SCAN's least direct gap, at Γ, is weak: its Kane energy 2|p|²/m is 0.02 eV, as a mean over polarisations. The first transition at that point whose mean Kane energy is 1 eV or more lies 1.65 eV higher.", "Direct absorption that is under 1 per μm, but can still matter in a thick piece, begins at the least direct gap of 7.87 eV.", "Some polarisation reaches 1 per μm at 8.44 eV, and at 8.70 eV all of them do, a spread of 0.26 eV. The first polarisation lies at 32° from a and the last at 13° from c, 88° apart.", "Up to 15 eV, the mean ε₂, smoothed by 0.1 eV, has peaks of 2.9 at 10.0 eV and 4.3 at 12.1 eV.", "The remaining notes are on the crystal's structure and ground state.", "The crystal's relaxation moved far from the starting structure."]}, "run_times": {"this_property": ["HSE06 single point with band energies (45 atoms, 16 k-points, bands at 4 k-points): 52 s on 16 vCPUs (AMD EPYC).", "r²SCAN single point with independent-particle optics (45 atoms, 36 k-points, 297 bands, k·p interpolation between the k-points): 85 s on 16 vCPUs (AMD EPYC).", "r²SCAN single point with independent-particle optics (45 atoms, 36 k-points, 1 k-point for the optics, 121 empty bands): 35 s on 16 vCPUs (AMD EPYC).", "Together these used 46 vCPU-minutes."]}}